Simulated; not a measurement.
{"fragment": "SiH3OC(CH3)(CHC(CH3)(O))", "formula": "SiC5H10O2", "face": "CoSi₂(111)", "about": "Part of a network of reactions for the thermal atomic layer deposition of CoSi2 on itself. The slab was cut from the crystal at rev-vdW-DF2's lattice (a = 5.349 Å), and is 10.7 Å thick, with its lowest 50% of atoms held and Si outermost. In rev-vdW-DF2 it had the lowest surface energy of 18 endings of 9 low-index faces that aren't polar, each in its smallest cell, at chemical potentials midway between those of the film's equilibria with its two neighbouring solids. In rev-vdW-DF2's tests of this slab with Cl, CO and an adatom, a finer k-mesh than the energies' moved an energy of adsorption by up to 0.02 eV (1.6%), a wider cell (where the site was the same) by 0.01 eV (1.2%), and more held layers by 0.09 eV (7.5%), where the percentages are of those energies' mean size.", "method": "Plane-wave PAW DFT. rev-vdW-DF2 made the structures and vibrations, from starts that learned potentials proposed, and r²SCAN+rVV10, optB88-vdW and RPBE are single points on those structures. optB88-vdW is close kin to rev-vdW-DF2, so their agreement shows little, and RPBE has no dispersion, so it binds large fragments too weakly. A star marks what is adsorbed. Each fragment is alone in its cell on a clean face, where a film that grows is crowded and rough. Energies are electronic, with no zero-point energy unless they say so. The slab is Co36Si72, with its lowest 54 atoms held, in a cell of 1.12 nm² by 30 Å, with a dipole correction. Its k-mesh is 2×2 shifted for structures and 3×3 shifted for energies, which are extrapolated from a Gaussian smearing of 0.2 eV. Each energy had a search for lower electronic states. rev-vdW-DF2's also tested for a magnet, and the other methods have spin only where it found one. Free molecules and solids were relaxed in rev-vdW-DF2 too, in cells and meshes of their own, and each method has one cutoff for them and the slab. Atoms count as bonded within 1.22 times the sum of their covalent radii plus 0.1 Å, and hollows of different stacking aren't told apart. Wavenumbers are with the slab held still, so by the reduced mass the stretch of a bond to one of its atoms is too low, by up to about half where that atom is much the lighter.", "search": "The learned potential PET-MAD relaxed 112 starts, which were made by bringing the free molecule down onto the face, so a form that lies behind a barrier isn't among them. It then tried 96 changes to the lowest. Another learned potential relaxed 144 more starts. DFT relaxed 6 of the proposed structures. Its state came from none of those searches' starts, but from a second search or a saddle's descent.", "known_errors": ["Against 9 binding energies of H, O and small molecules on Ru, Rh and Ir, derived from measurements, the mean absolute error was 0.33 eV (29% of the mean size) in rev-vdW-DF2, 0.49 (43%) in r²SCAN+rVV10, 0.33 (29%) in optB88-vdW and 0.29 (25%) in RPBE. In rev-vdW-DF2, all of them were too strong. RPBE's error is mostly that of NH₃ and two alkanes, which it binds too weakly or not at all. In rev-vdW-DF2, 7 differences between them of over 0.2 eV (0.61 on average) were 25% off, and 100% had the right sign. So rev-vdW-DF2 missed our pass mark (0.2 eV and 25%, with differences under 50% off and 85% right in sign). Trends between faces are barely tested. No measured case had a halogen, a precursor or a large ligand, or was on Mo or a compound.", "A random 75 early fragments were searched again, about three times as hard and from another seed. In rev-vdW-DF2 that found a state over 0.1 eV lower (3% of a mean formation energy) in 6 of them, by at most 0.8 eV. The larger ones among them had had about 50 to 65 starts on PET-MAD, where later ones have 112."], "adsorption_energy_eV": {"reaction": "SiH3OC(CH3)(CHC(CH3)(O))(g) → SiH3OC(CH3)(CHC(CH3)(O))*", "rev-vdW-DF2": -1.13, "r²SCAN+rVV10": -1.41, "optB88-vdW": -1.25, "RPBE": 0.44, "range": "1.85 eV, 175% of their mean size (0.28 eV without RPBE)", "signs": "differ, but only by RPBE's"}, "formation_energy_eV": {"reaction": "5 CH4(g) + 2 H2O(g) + SiH4(g) → SiH3OC(CH3)(CHC(CH3)(O))* + 9 H2(g)", "rev-vdW-DF2": 4.02, "r²SCAN+rVV10": 4.42, "optB88-vdW": 3.75, "RPBE": 6.65, "range": "2.90 eV, 62% of their mean size (0.67 eV without RPBE)", "signs": "agree"}, "desorption": {"about": "Whole, by detailed balance with an ideal gas, assuming that every collision sticks with no barrier, on 15 sites a nm². It may react sooner. The adsorbate's atoms vibrate harmonically on a rigid slab, with imaginary modes and those under 50 cm⁻¹ raised to that, which understates the entropy of what is loosely bound.", "°C": [200, 300, 400], "rev-vdW-DF2_zero_point_change_on_adsorbing_eV": -0.01, "free_energy_of_adsorption_at_10_Pa_eV": {"rev-vdW-DF2": [0.31, 0.61, 0.91], "r²SCAN+rVV10": [0.04, 0.33, 0.63], "optB88-vdW": [0.2, 0.49, 0.79]}, "log10_rate_constant_per_s": {"rev-vdW-DF2": [7.2, 9.2, 10.6], "r²SCAN+rVV10": [4.2, 6.7, 8.5], "optB88-vdW": [5.9, 8.2, 9.7], "range": [3.0, 2.5, 2.1]}, "unbound_at_this_structure_or_too_weakly_bound_for_a_rate_in": ["RPBE"]}, "in_rev-vdW-DF2": {"bonded": "O to 1 Si; C to 1 Si", "bonds_to_the_slab_Å": {"O6–Si(s)": [1.75], "C9–Si(s)": [2.0]}, "own_bonds_Å": {"C1–C5": 1.5, "C5–O6": 1.39, "C5–C7": 1.35, "C7–C9": 1.5, "C9–C10": 1.53, "C9–O14": 1.44, "O14–Si15": 1.66, "Si15–H16": 1.49, "Si15–H17": 1.5, "Si15–H18": 1.5}, "bader_charge_e": -1.3, "bader_charges_e": {"C1": 0.03, "C5": 0.45, "O6": -1.3, "C7": -0.03, "C9": -0.02, "C10": 0.03, "O14": -1.36, "Si15": 2.8}, "work_function_eV": {"clean": 5.15, "with_it": 4.54}, "largest_move_of_a_slab_atom_Å": 0.12, "wavenumbers_cm-1": "38 62 71 77 119 149 159 168 177 191 225 248 261 337 359 420 460 524 556 599 672 700 716 748 870 903 911 923 937 984 1011 1017 1040 1060 1136 1157 1296 1339 1356 1411 1414 1422 1427 1634 2127 2132 2187 2911 2923 2971 2994 3017 3031 3045", "poses_and_their_eV_above_it_on_the_structures_mesh": [["O to 1 Si; C to 1 Si", 0.0], ["C to 1 Co and 1 Si; O to 1 Si; C to 1 Si", 0.12], ["O to 1 Si", 0.13], ["O to 1 Si", 0.14]], "structure_Å": "C1 0.00 0.00 3.01; H2 -0.37 -0.92 3.50; H3 0.79 -0.30 2.30; H4 0.44 0.66 3.77; C5 -1.13 0.68 2.30; O6 -1.75 -0.12 1.35; C7 -1.56 1.92 2.59; H8 -0.99 2.43 3.38; C9 -2.77 2.64 2.08; C10 -4.04 2.02 2.67; H11 -4.14 0.96 2.37; H12 -4.93 2.57 2.33; H13 -3.99 2.07 3.77; O14 -2.77 4.03 2.43; Si15 -1.78 4.92 3.41; H16 -2.31 6.30 3.33; H17 -0.35 4.88 2.96; H18 -1.83 4.42 4.82; Si(s) -0.85 -0.73 -0.03; Si(s) -2.83 2.68 0.08"}, "run_times": ["a search for a fragment's poses with the learned potential PET-MAD (126 atoms): 1,654 s on 16 vCPUs (AMD EPYC).", "relaxations with a learned potential, and not DFT (126 atoms): 48 s on one shared H100.", "rev-vdW-DF2 relaxation of a slab, 7 runs (108 to 126 atoms): 32 to 402 s each on 16 vCPUs (AMD EPYC).", "rev-vdW-DF2 single point on a slab, with a search for lower electronic states, 3 runs (108 to 126 atoms): 27 to 510 s each on 16 vCPUs (AMD EPYC).", "r²SCAN+rVV10 single point on a slab, with a search for lower electronic states, 2 runs (108 to 126 atoms): 159 to 377 s each on 16 vCPUs (AMD EPYC).", "optB88-vdW single point on a slab, with a search for lower electronic states, 2 runs (108 to 126 atoms): 43 to 115 s each on 16 vCPUs (AMD EPYC).", "RPBE single point on a slab, with a search for lower electronic states, 2 runs (108 to 126 atoms): 38 to 57 s each on 16 vCPUs (AMD EPYC).", "rev-vdW-DF2 force constants of an adsorbate by finite differences in the DFT code, 3 runs (126 atoms): 659 to 1,121 s each on 16 vCPUs (AMD EPYC)."]}